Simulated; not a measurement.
{"formula": "K2CrO4", "space_group": "Pnma", "property": "electric field gradients and quadrupole couplings", "method": {"name": "r²SCAN", "program": "dft", "known_error": "In our tests on 74 crystals, 83 quadrupole couplings of various elements lay typically 10% from the measured ones, and within 25% four times in five, though small ones can be far off."}, "notes": ["The gradients are for atoms at rest. Vzz is the tensor's principal value of largest size. A coupling is the size of eQVzz/h, for the isotope's tabulated quadrupole moment Q (Stone, IAEA, INDC(NDS)-0833, 2021). A site's number counts its element's sites in the structure's order.", "The remaining notes are on the crystal's structure and ground state.", "In a chromate or an alkali metal's vanadate, the gap in r²SCAN can be too wide, as four were by 15 to 23% in our tests."], "caution": "Some of these results are doubtful; see the notes after them.", "values": {"sites": {"K1": {"Vzz_1e21_V_per_m2": -1.85, "asymmetry": 0.8, "Vzz_axis": "at 36° to its shortest bond (to O)", "isotope": "39K", "quadrupole_coupling_size_MHz": 2.69, "highest_NQR_line_MHz": 1.48}, "K2": {"Vzz_1e21_V_per_m2": 0.69, "asymmetry": 0.91, "Vzz_axis": "at 82° to its shortest bond (to O)", "isotope": "39K", "quadrupole_coupling_size_MHz": 1.0, "highest_NQR_line_MHz": 0.566}, "Cr": {"Vzz_1e21_V_per_m2": -0.71, "asymmetry": 0.53, "isotope": "53Cr", "quadrupole_coupling_size_MHz": 2.56, "highest_NQR_line_MHz": 1.34}, "O1": {"Vzz_1e21_V_per_m2": 3.12, "asymmetry": 0.11, "isotope": "17O", "quadrupole_coupling_size_MHz": 1.93, "highest_NQR_line_MHz": 0.578}, "O2": {"Vzz_1e21_V_per_m2": 2.79, "asymmetry": 0.17, "isotope": "17O", "quadrupole_coupling_size_MHz": 1.73, "highest_NQR_line_MHz": 0.515}, "O3": {"Vzz_1e21_V_per_m2": 2.92, "asymmetry": 0.26, "isotope": "17O", "quadrupole_coupling_size_MHz": 1.81, "highest_NQR_line_MHz": 0.535}}}, "structure": {"cell": {"a": 7.633, "b": 5.856, "c": 10.348}, "sites": [["K", "4c", 0.0128, 0.25, 0.198], ["K", "4c", 0.3364, 0.25, 0.9153], ["Cr", "4c", 0.2712, 0.25, 0.5781], ["O", "4c", 0.2001, 0.25, 0.4279], ["O", "4c", 0.4855, 0.25, 0.5813], ["O", "8d", 0.1959, 0.0214, 0.651]], "relaxed_in": "r²SCAN", "starting_structure": "a measured one from the Crystallography Open Database"}, "measured": ["The measured quadrupole coupling of its Cr atoms is 1.76 MHz, for ⁵³Cr, at 295 K, by nuclear magnetic resonance (quoted by Bastow et al., Physical Review Materials, 2023).", "The measured asymmetry of the field gradient of its Cr atoms is 0.43, at 295 K, by nuclear magnetic resonance (quoted by Bastow et al., Physical Review Materials, 2023)."], "ground_state": {"method": "r²SCAN", "program": "dft", "energy_above_hull_meV_per_atom": 0, "magnetic_order": "none"}, "notes_on_the_results": {"notes": ["Where the asymmetry is near 1, Vzz's sign and axis say little."]}, "run_times": {"this_property": ["r²SCAN single point with electric field gradients (28 atoms, 90 k-points): 10 s on 16 vCPUs (AMD EPYC)."]}}